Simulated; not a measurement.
{"formula": "C16H13ClN2O3", "space_group": "Cc", "property": "electric field gradients and quadrupole couplings", "method": {"name": "r²SCAN+rVV10", "program": "dft", "known_error": "In our tests on 74 crystals, 83 quadrupole couplings of various elements lay typically 10% from the measured ones, and within 25% four times in five, though small ones can be far off."}, "notes": ["The gradients are for atoms at rest. Vzz is the tensor's principal value of largest size. A coupling is the size of eQVzz/h, for the isotope's tabulated quadrupole moment Q (Stone, IAEA, INDC(NDS)-0833, 2021). A site's number counts its element's sites in the structure's order.", "Our tests had no ²H, and no ¹⁴N in a molecule. Where water or a CH₃, NH₃ or NH₄ group turns, a measured coupling is an average, and can be far smaller.", "The remaining notes are on the crystal's structure and ground state.", "In a crystal of molecules, the gap in r²SCAN+rVV10 was typically 35 to 45% narrower than by G₀W₀ in our tests."], "caution": "Some of these results are doubtful; see the notes after them.", "values": {"sites": {"C1": {"Vzz_1e21_V_per_m2": 3.08, "asymmetry": 0.88}, "C2": {"Vzz_1e21_V_per_m2": 2.14, "asymmetry": 0.27}, "C3": {"Vzz_1e21_V_per_m2": -3.7, "asymmetry": 0.55}, "C4": {"Vzz_1e21_V_per_m2": 2.34, "asymmetry": 0.29}, "C5": {"Vzz_1e21_V_per_m2": 2.08, "asymmetry": 0.38}, "C6": {"Vzz_1e21_V_per_m2": 2.84, "asymmetry": 0.03}, "C7": {"Vzz_1e21_V_per_m2": 2.72, "asymmetry": 0.23}, "C8": {"Vzz_1e21_V_per_m2": 2.63, "asymmetry": 0.13}, "C9": {"Vzz_1e21_V_per_m2": -3.57, "asymmetry": 0.65}, "C10": {"Vzz_1e21_V_per_m2": 2.38, "asymmetry": 0.25}, "C11": {"Vzz_1e21_V_per_m2": 2.42, "asymmetry": 0.33}, "C12": {"Vzz_1e21_V_per_m2": 2.99, "asymmetry": 0.09}, "C13": {"Vzz_1e21_V_per_m2": 3.23, "asymmetry": 0.15}, "C14": {"Vzz_1e21_V_per_m2": 2.44, "asymmetry": 0.37}, "C15": {"Vzz_1e21_V_per_m2": 2.57, "asymmetry": 0.35}, "C16": {"Vzz_1e21_V_per_m2": 2.8, "asymmetry": 0.48}, "H1": {"Vzz_1e21_V_per_m2": 2.96, "asymmetry": 0.05, "isotope": "2H", "quadrupole_coupling_size_MHz": 0.204, "highest_NQR_line_MHz": 0.156}, "H2": {"Vzz_1e21_V_per_m2": 2.86, "asymmetry": 0.07, "isotope": "2H", "quadrupole_coupling_size_MHz": 0.197, "highest_NQR_line_MHz": 0.151}, "H3": {"Vzz_1e21_V_per_m2": 2.88, "asymmetry": 0.06, "isotope": "2H", "quadrupole_coupling_size_MHz": 0.199, "highest_NQR_line_MHz": 0.152}, "H4": {"Vzz_1e21_V_per_m2": 2.9, "asymmetry": 0.06, "isotope": "2H", "quadrupole_coupling_size_MHz": 0.201, "highest_NQR_line_MHz": 0.154}, "H5": {"Vzz_1e21_V_per_m2": 2.93, "asymmetry": 0.07, "isotope": "2H", "quadrupole_coupling_size_MHz": 0.202, "highest_NQR_line_MHz": 0.155}, "H6": {"Vzz_1e21_V_per_m2": 2.91, "asymmetry": 0.07, "isotope": "2H", "quadrupole_coupling_size_MHz": 0.201, "highest_NQR_line_MHz": 0.154}, "H7": {"Vzz_1e21_V_per_m2": 2.9, "asymmetry": 0.08, "isotope": "2H", "quadrupole_coupling_size_MHz": 0.2, "highest_NQR_line_MHz": 0.154}, "H8": {"Vzz_1e21_V_per_m2": 2.92, "asymmetry": 0.07, "isotope": "2H", "quadrupole_coupling_size_MHz": 0.201, "highest_NQR_line_MHz": 0.155}, "H9": {"Vzz_1e21_V_per_m2": 2.73, "asymmetry": 0.05, "isotope": "2H", "quadrupole_coupling_size_MHz": 0.189, "highest_NQR_line_MHz": 0.144}, "H10": {"Vzz_1e21_V_per_m2": 2.66, "asymmetry": 0.09, "isotope": "2H", "quadrupole_coupling_size_MHz": 0.184, "highest_NQR_line_MHz": 0.142}, "H11": {"Vzz_1e21_V_per_m2": 3.49, "asymmetry": 0.14, "isotope": "2H", "quadrupole_coupling_size_MHz": 0.241, "highest_NQR_line_MHz": 0.19}, "H12": {"Vzz_1e21_V_per_m2": 3.75, "asymmetry": 0.12, "isotope": "2H", "quadrupole_coupling_size_MHz": 0.259, "highest_NQR_line_MHz": 0.202}, "H13": {"Vzz_1e21_V_per_m2": 2.26, "asymmetry": 0.27, "isotope": "2H", "quadrupole_coupling_size_MHz": 0.156, "highest_NQR_line_MHz": 0.128}, "O1": {"Vzz_1e21_V_per_m2": 14.6, "asymmetry": 0.35, "isotope": "17O", "quadrupole_coupling_size_MHz": 9.03, "highest_NQR_line_MHz": 2.65}, "O2": {"Vzz_1e21_V_per_m2": -13.6, "asymmetry": 0.81, "isotope": "17O", "quadrupole_coupling_size_MHz": 8.4, "highest_NQR_line_MHz": 2.29}, "O3": {"Vzz_1e21_V_per_m2": -13.6, "asymmetry": 0.57, "isotope": "17O", "quadrupole_coupling_size_MHz": 8.45, "highest_NQR_line_MHz": 2.4}, "N1": {"Vzz_1e21_V_per_m2": -11.0, "asymmetry": 0.32, "isotope": "14N", "quadrupole_coupling_size_MHz": 5.46, "highest_NQR_line_MHz": 4.53}, "N2": {"Vzz_1e21_V_per_m2": -7.06, "asymmetry": 0.91, "isotope": "14N", "quadrupole_coupling_size_MHz": 3.49, "highest_NQR_line_MHz": 3.41}, "Cl": {"Vzz_1e21_V_per_m2": 34.5, "asymmetry": 0.1, "Vzz_axis": "towards a neighbouring C", "isotope": "35Cl", "quadrupole_coupling_size_MHz": 68.2, "highest_NQR_line_MHz": 34.2}}}, "structure": {"cell": {"a": 24.355, "b": 4.607, "c": 12.33, "beta": 99.74}, "sites": [["C", "4a", 0, 0.0107, 0], ["C", "4a", 0.0362, 0.1473, 0.4509], ["C", "4a", 0.0465, 0.2518, 0.6319], ["C", "4a", 0.065, 0.3798, 0.7329], ["C", "4a", 0.0678, 0.3179, 0.5357], ["C", "4a", 0.108, 0.4209, 0.236], ["C", "4a", 0.1113, 0.4811, 0.0416], ["C", "4a", 0.1311, 0.3539, 0.1423], ["C", "4a", 0.2505, 0.1389, 0.4167], ["C", "4a", 0.2561, 0.2241, 0.526], ["C", "4a", 0.2845, 0.2533, 0.3473], ["C", "4a", 0.2963, 0.4288, 0.5654], ["C", "4a", 0.3234, 0.4631, 0.3866], ["C", "4a", 0.3298, 0.4456, 0.9965], ["C", "4a", 0.3698, 0.2225, 0.04], ["C", "4a", 0.4605, 0.2696, 0.451], ["H", "4a", 0.0394, 0.1389, 0.3647], ["H", "4a", 0.0459, 0.3306, 0.8038], ["H", "4a", 0.1242, 0.3111, 0.3124], ["H", "4a", 0.1289, 0.4235, 0.9695], ["H", "4a", 0.1644, 0.1957, 0.1492], ["H", "4a", 0.2293, 0.1328, 0.579], ["H", "4a", 0.28, 0.1762, 0.2632], ["H", "4a", 0.3019, 0.5084, 0.1512], ["H", "4a", 0.3497, 0.4425, 0.8331], ["H", "4a", 0.3737, 0.1672, 0.1272], ["H", "4a", 0.4278, 0.1075, 0.7849], ["H", "4a", 0.436, 0.4372, 0.7662], ["H", "4a", 0.436, 0.1761, 0.6025], ["O", "4a", 0.0053, 0.0491, 0.6103], ["O", "4a", 0.4196, 0.2621, 0.73], ["O", "4a", 0.4538, 0.2282, 0.3498], ["N", "4a", 0.3982, 0.0933, 0.9754], ["N", "4a", 0.4342, 0.1161, 0.5202], ["Cl", "4a", 0.2007, 0.1164, 0.8645]], "relaxed_in": "r²SCAN+rVV10", "starting_structure": "a measured one from the Crystallography Open Database"}, "ground_state": {"method": "r²SCAN+rVV10", "program": "dft", "energy_above_hull_meV_per_atom": 273, "magnetic_order": "none"}, "notes_on_the_results": {"notes": ["Among the atoms of Cl, Vzz lies along 2 different directions.", "By Löwdin's projections, Cl's p orbital along the axis of Vzz holds 1.27 electrons, and the two across it 1.93 each on average. These counts move charge from anions to cations, so they compare only between sites with like neighbours, and to about 0.03 electron. In our tests such counts followed large changes of a gradient, but not always those of about 10%.", "Where the asymmetry is near 1, Vzz's sign and axis say little."]}, "run_times": {"this_property": ["r²SCAN+rVV10 single point with electric field gradients (70 atoms, 60 k-points): 48 s on 16 vCPUs (Intel Xeon).", "r²SCAN+rVV10 single point (70 atoms, 60 k-points): 29 s on 16 vCPUs (AMD EPYC).", "Together these used 21 vCPU-minutes."]}}